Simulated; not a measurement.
{"step": "Si• + H₂O → Si–OH + H", "site": "a dangling bond on Si, backed by three C", "place": "0.8 Å into the 4H-SiC from interface 1, the Si face, (0001), of 4H-SiC under SiO₂", "stack": "SiO₂ on the polar faces of 4H-SiC", "series": ["a molecule that passivates one dangling bond and frees an H atom (at H183, a dangling bond on Si, backed by three C) in a stack of SiO₂ on the polar faces of 4H-SiC, by the molecule", "the step X• + H₂O → X–OH + H (X is the site's own atom), at the dangling bonds in a stack of SiO₂ on the polar faces of 4H-SiC"], "model": "The clean cell has 282 atoms and is 11.1 × 11.1 Å in the plane. It repeats 15 Å of 4H-SiC and 11 Å of amorphous SiO₂, with no vacuum. In the plane the 4H-SiC has r²SCAN's lattice constant (a = 3.078 Å). The film is one small, fully bonded network of about 2.2 g/cm³, which stands in for the glass. Interface 1 has 11 Si–O bonds to the film, with one C adatom on three Si. Interface 2 has eight C–Si and three C–O bonds to the film. The cell is one of 48 networks that were annealed by switching bonds under a model of springs, with eight H atoms on chosen sorts of site. The learned potential PET-MAD relaxed the lowest, and r²SCAN chose among eight for a low energy, a clean gap, a small field in the channel and a usual density. The cell was aged until 47 anneals and pushes with PET-MAD proposed nothing that r²SCAN put 0.01 eV lower. r²SCAN then relaxed its atoms and its period. A real interface has many local structures, and this is only one.", "method": "Plane-wave PAW DFT in our DFT code, with waves that fade out about a cutoff of 510 eV and end at 561, the one k-point (¼, ¼, ¼) and 0.01 eV of Gaussian smearing. A model of springs sketched routes for this step, with its possible partners and the sides from which they meet. PET-MAD and another learned potential followed those, and proposed 7 routes. The meta-GGA r²SCAN took a single point at each one's top, and relaxed the ends of the lowest 5, with all atoms free in a fixed lattice. It ran a climbing-image nudged elastic band of five inner images on 4 of them, and the one with about the lowest top is given, with a preference for the named bonds and for low ends. The screened hybrid HSE06 then relaxed that route's ends and band again. The values in the double range-separated hybrid HISS and the long-range corrected hybrid LC-ωPBE are single points on HSE06's structures. The values in r²SCAN+rVV10 and the GGA RPBE are single points on r²SCAN's structures. The periodic images of each stage's fitted dipole are removed by this study's own model of layered dielectrics. Every functional's start, top and end were solved with a search for lower electronic states. This is one step at one site of one model, and another mechanism can be lower. The energies have no vibrations, tunnelling or temperature.", "known_errors": "Against 10 measured activation energies of H₂'s reaction with dangling bonds and of the H's loss, with zero-point terms, HSE06 was 0.35 eV off on average (16% of their size). That missed our marks, but beat predicting no change between like cases. The others' mean misses were: HISS 0.36 eV (17%), r²SCAN 0.39 eV (18%). At the Si and Ge of a channel, its barriers counted from H₂ in the gas were on average 0.33 eV too low (21%), and its energies to free an H atom 0.48 eV too high (18%). Some of the measured barriers count from H₂ dissolved in the oxide, which could move that first error by 0.1 eV (6%) either way. Those are all in Si, SiGe, SiC or SiO₂, and no other material's, passivant's or step's energy was checked. In 162 cases drawn at random, a wider search from another seed found a top over 0.1 eV lower in r²SCAN for 11, by up to 1.05 eV (65% of its barrier). In 124 cases, VASP's r²SCAN barrier on the same structures differed by 0.01 eV on average (0.9%). A site alone was relaxed once from the clean stack's structure, with no search for lower forms. ", "notes": ["In HSE06 and r²SCAN the H that is given off ends bonded to C181, and not as a free atom."], "conventions": "The reaction energy is the end's less the start's. Each is this route's own local minimum, with the reactants or the products side by side, and their lowest form can lie well under it. Atoms keep their numbers in the clean stack, but for added ones and the site's own H, which follow those, and z runs across the layers. Each near atom is given in one periodic image, so a bond may cross the cell's edge. An IAO charge is an atom's charge in our DFT code's intrinsic atomic orbitals.", "bonds_in_HSE06": {"broken": ["Si178–C181", "O283–H285"], "formed": ["Si171–O283", "C181–H285"]}, "barrier_eV": {"HSE06": 1.23, "HISS": 1.27, "LC-ωPBE": 1.33, "r²SCAN": 1.2, "r²SCAN+rVV10": 1.17, "RPBE": 1.4}, "reverse_barrier_eV": {"HSE06": 2.65, "HISS": 2.92, "LC-ωPBE": 2.97, "r²SCAN": 2.68, "r²SCAN+rVV10": 2.65, "RPBE": 2.4}, "reaction_energy_eV": {"HSE06": -1.42, "HISS": -1.65, "LC-ωPBE": -1.64, "r²SCAN": -1.48, "r²SCAN+rVV10": -1.47, "RPBE": -1.0}, "eV over the neutral dangling bond alone and H₂O in the gas": {"start": {"HSE06": -0.24, "HISS": -0.31, "LC-ωPBE": -0.28, "r²SCAN": -0.45, "r²SCAN+rVV10": -0.68, "RPBE": 0.18}, "top": {"HSE06": 1.0, "HISS": 0.96, "LC-ωPBE": 1.06, "r²SCAN": 0.74, "r²SCAN+rVV10": 0.49, "RPBE": 1.58}, "end": {"HSE06": -1.65, "HISS": -1.96, "LC-ωPBE": -1.91, "r²SCAN": -1.94, "r²SCAN+rVV10": -2.15, "RPBE": -0.81}}, "agreement_of_the_functionals": {"spread_of_the_barrier": "0.23 eV, or 19% of HSE06's barrier", "all_give_the_reaction_energy_one_sign": true}, "paths": {"HSE06": {"distance_along_it_angstrom": [0.0, 1.71, 4.54, 5.3, 6.74, 8.7, 10.77], "uncorrected_energy_eV": [0.0, 0.3, 1.07, 1.14, 1.23, -0.8, -1.42], "lengths_angstrom": {"Si171–O283": [3.28, 3.52, 2.64, 2.19, 1.8, 1.63, 1.63], "Si178–C181": [2.0, 1.99, 1.99, 1.99, 2.15, 2.81, 2.99], "C181–H285": [2.92, 3.42, 3.87, 3.88, 3.67, 2.64, 1.1], "O283–H285": [0.96, 0.96, 0.96, 0.97, 1.0, 2.57, 4.19]}}, "r²SCAN": {"distance_along_it_angstrom": [0.0, 2.07, 4.16, 6.51, 7.61, 9.84, 11.63], "uncorrected_energy_eV": [0.0, 0.37, 0.78, 1.02, 1.2, -1.17, -1.48], "lengths_angstrom": {"Si171–O283": [3.26, 3.63, 3.55, 2.03, 1.8, 1.63, 1.63], "Si178–C181": [2.01, 2.0, 2.0, 2.0, 2.16, 2.95, 3.0], "C181–H285": [2.82, 3.54, 3.8, 3.85, 3.69, 2.57, 1.1], "O283–H285": [0.96, 0.96, 0.96, 0.98, 1.0, 2.85, 4.21]}}}, "hydrogen's_vibrations_in_r²SCAN": {"moving_atoms_with_all_others_held": ["H285"], "harmonic_modes_per_cm": {"start": [430, 1106, 3686], "top": [790, 1078, 2898], "end": [886, 1061, 2840]}, "note": "The top's unstable mode needs atoms that are held here, so it isn't among these, and the top's zero-point term keeps a mode too many.", "zero_point_energy_to_add_eV": {"barrier": {"H": -0.028, "D": -0.02}, "reverse_barrier": {"H": -0.001, "D": -0.001}, "reaction_energy": {"H": -0.027, "D": -0.019}}}, "rates": {"about": "Estimates as (kT/h) exp(−barrier/kT), with any zero-point term above, and with no entropy or tunnelling. They are for atoms that already lie as at that end, so the supply of a reactant isn't in them. A barrier under 0.15 eV has none, nor has a path with no top between its ends, or an end that is held or that lies over a dip. The isotope ratio is from the harmonic partition functions of the modes above. An error of 0.1 eV is a factor of 18 at 125 °C, and of 6 at 400 °C.", "forward at 125 °C": {"log10_per_second": {"HSE06": -2.3, "HISS": -2.8, "LC-ωPBE": -3.6, "r²SCAN": -1.9, "r²SCAN+rVV10": -1.5, "RPBE": -4.4}, "spread_in_decades": 2.9, "rate_over_that_with_D_for_every_moving_H": 1.4}, "forward at 400 °C": {"log10_per_second": {"HSE06": 4.1, "HISS": 3.8, "LC-ωPBE": 3.4, "r²SCAN": 4.4, "r²SCAN+rVV10": 4.6, "RPBE": 2.9}, "spread_in_decades": 1.7, "rate_over_that_with_D_for_every_moving_H": 1.2}, "reverse at 125 °C": {"log10_per_second": {"HSE06": -20.6, "HISS": -24.0, "LC-ωPBE": -24.7, "r²SCAN": -21.0, "r²SCAN+rVV10": -20.6, "RPBE": -17.4}, "spread_in_decades": 7.3, "rate_over_that_with_D_for_every_moving_H": 1.0}, "reverse at 400 °C": {"log10_per_second": {"HSE06": -6.7, "HISS": -8.7, "LC-ωPBE": -9.1, "r²SCAN": -6.9, "r²SCAN+rVV10": -6.7, "RPBE": -4.8}, "spread_in_decades": 4.3, "rate_over_that_with_D_for_every_moving_H": 1.0}}, "electrons_in_HSE06": {"gap of 4H-SiC, eV": 3.13, "start": {"iao_charges": {"O283": -0.72, "H284": 0.41, "H285": 0.41, "Si171": 0.74}, "hirshfeld_spins": {"Si171": 0.55}, "localised orbitals over the valence edge of 4H-SiC": [{"eV": 1.23, "spin": "up", "filling": 1.0, "largest_shares": {"Si171": 0.46, "C153": 0.07}}, {"eV": 3.45, "spin": "down", "filling": 0.0, "largest_shares": {"Si171": 0.34}}]}, "top": {"iao_charges": {"O283": -0.62, "H284": 0.43, "H285": 0.39, "Si171": 1.23}, "hirshfeld_spins": {"Si178": 0.34, "C181": 0.14, "C153": 0.07, "H285": 0.07}, "localised orbitals over the valence edge of 4H-SiC": [{"eV": 2.68, "spin": "up", "filling": 1.0, "largest_shares": {"Si178": 0.25, "C181": 0.14, "H285": 0.13, "C153": 0.08}}]}, "end": {"iao_charges": {"O283": -0.83, "H284": 0.4, "H285": 0.18, "Si171": 1.29}, "hirshfeld_spins": {"Si178": 0.53}, "localised orbitals over the valence edge of 4H-SiC": [{"eV": 1.21, "spin": "up", "filling": 1.0, "largest_shares": {"Si178": 0.41, "H285": 0.11, "C152": 0.07, "C153": 0.07}}]}}, "ends_in_HSE06": {"start": [{"atom": "O283", "bonds_angstrom": {"H285": 0.961, "H284": 0.967}, "bond_angles_degrees": [105.2]}, {"atom": "H284", "bonds_angstrom": {"O283": 0.967}}, {"atom": "H285", "bonds_angstrom": {"O283": 0.961}}, {"atom": "Si171", "bonds_angstrom": {"C156": 1.887, "C155": 1.895, "C153": 1.896}, "bond_angles_degrees": [110.0, 112.2, 112.8]}], "end": [{"atom": "O283", "bonds_angstrom": {"H284": 0.968, "Si171": 1.627}, "bond_angles_degrees": [118.0]}, {"atom": "H284", "bonds_angstrom": {"O283": 0.968}}, {"atom": "H285", "bonds_angstrom": {"C181": 1.099}}, {"atom": "Si171", "bonds_angstrom": {"O283": 1.627, "C153": 1.856, "C156": 1.861, "C155": 1.901}, "bond_angles_degrees": [101.6, 107.9, 108.9, 111.1, 111.5, 115.6]}]}, "near_atoms_in_HSE06_angstrom": {"start": {"H285": [-0.74, -1.29, 1.48], "O283": [-0.16, -0.9, 0.82], "H284": [-0.46, 0.02, 0.74], "O277": [-1.73, 1.33, -0.2], "Si171": [1.27, 0.45, -1.81], "C153": [-0.46, -0.08, -2.36], "Si178": [-1.09, -1.82, -1.81], "O264": [2.19, 0.22, 1.22], "Si179": [-1.68, 1.2, -1.84], "O226": [1.92, -2.23, -0.05], "Si211": [2.07, -1.4, 1.35], "C155": [2.62, -0.77, -2.35], "O225": [0.48, 3.6, -0.16], "Si168": [2.08, -2.44, -1.67], "O281": [1.3, -1.98, 2.66], "Si220": [2.87, 1.67, 1.38], "C156": [1.7, 2.19, -2.39], "C181": [-2.6, -2.23, -0.56], "H182": [-2.66, -2.21, 0.52], "O247": [-2.36, -0.14, 3.04], "O241": [3.17, 2.42, -0.04], "Si176": [-3.65, -1.18, -1.9], "Si138": [-0.43, -0.05, -4.27], "C160": [-2.53, -2.27, -2.87], "Si174": [3.38, 2.62, -1.66], "O244": [-2.57, -2.82, 2.82], "Si203": [-2.64, -1.55, 3.83], "Si140": [2.59, -0.77, -4.24], "Si175": [-2.93, -3.73, -1.82], "Si141": [1.72, 2.19, -4.27]}, "top, those over 0.1 Å from the start": {"H285": [0.0, 0.0, 0.0], "O283": [0.72, 0.66, -0.2], "H284": [0.43, 1.56, 0.08], "Si171": [1.17, 0.47, -1.93], "C153": [-0.5, -0.04, -2.47], "Si178": [-1.07, -1.79, -1.63], "O264": [2.4, 0.06, 1.51], "O226": [1.87, -2.15, 0.0], "Si211": [2.28, -1.55, 1.45], "O281": [1.35, -2.08, 2.66], "Si220": [2.95, 1.58, 1.45], "C181": [-2.83, -2.28, -0.49], "H182": [-2.94, -2.28, 0.59], "O241": [3.1, 2.24, -0.04]}, "end, those over 0.1 Å from the start": {"H285": [-2.28, -2.11, -0.04], "O283": [0.91, 0.61, -0.23], "H284": [0.0, 0.83, 0.04], "C153": [-0.43, 0.0, -2.5], "Si178": [-0.85, -1.73, -1.93], "O264": [2.42, 0.06, 1.58], "O226": [1.86, -2.15, -0.04], "Si211": [2.22, -1.53, 1.42], "O281": [1.28, -2.09, 2.62], "C181": [-3.28, -2.44, -0.34], "H182": [-3.83, -2.64, 0.56], "O241": [3.16, 2.29, -0.05], "Si176": [-3.74, -1.2, -1.82], "C160": [-2.47, -2.24, -2.67], "Si175": [-3.01, -3.76, -1.76]}}, "other_routes_in_r²SCAN": ["Its top lies 0.03 eV over the given one's, and in it Si171–O283 doesn't change as named.", "Its top lies 0.03 eV over the given one's.", "Its top lies 0.66 eV over the given one's."], "run_times": ["r²SCAN relaxation in our DFT code (282 atoms): 48 s on 16 vCPUs (AMD EPYC).", "r²SCAN single point with a search for lower states in our DFT code, 5 runs (281 to 284 atoms): 100 to 507 s each on 16 vCPUs (AMD EPYC, Intel Xeon).", "sketches of the reaction's routes from a model of springs: 2 s on 2 vCPUs (AMD EPYC).", "searches for saddles and their ends with a learned potential, and not DFT (284 atoms): 100 s on one shared H100.", "r²SCAN single point in our DFT code, 7 runs (284 atoms): 52 to 126 s each on 16 vCPUs (AMD EPYC, Intel Xeon).", "r²SCAN relaxation of a reaction's end in our DFT code, 15 runs (281 to 284 atoms): 101 to 609 s each on 16 vCPUs (AMD EPYC, Intel Xeon).", "search of the reaction's routes with the learned potential PET-MAD (284 atoms): 1,043 s on 16 vCPUs (Intel Xeon).", "r²SCAN elastic band in our DFT code, 4 runs (284 atoms): 2,523 to 10,566 s each on 16 vCPUs (AMD EPYC, Intel Xeon).", "HSE06 relaxation in our DFT code (282 atoms): 221 s on 16 vCPUs (AMD EPYC).", "HSE06 single point with a search for lower states in our DFT code, 2 runs (281 to 282 atoms): 29 to 33 s each on one H200.", "HSE06 relaxation of a reaction's end in our DFT code, 2 runs (284 atoms): 19 to 27 s each on one H100.", "HSE06 elastic band in our DFT code (284 atoms): 516 s on one H100.", "HSE06 single point with a search for lower states in our DFT code, 3 runs (284 atoms): 34 to 44 s each on one H100.", "HSE06 relaxation of a reaction's end in our DFT code (281 atoms): 336 s on 16 vCPUs (AMD EPYC).", "HISS single point with a search for lower states in our DFT code, 3 runs (284 atoms): 44 to 55 s each on one H100.", "HISS single point with a search for lower states in our DFT code, 2 runs (281 to 282 atoms): 45 to 53 s each on one H200.", "RPBE single point with a search for lower states in our DFT code, 5 runs (281 to 284 atoms): 92 to 403 s each on 16 vCPUs (AMD EPYC, Intel Xeon).", "r²SCAN+rVV10 single point with a search for lower states in our DFT code, 5 runs (281 to 284 atoms): 80 to 451 s each on 16 vCPUs (AMD EPYC, Intel Xeon).", "LC-ωPBE single point with a search for lower states in our DFT code, 3 runs (284 atoms): 71 to 115 s each on one H100.", "LC-ωPBE single point with a search for lower states in our DFT code, 2 runs (281 to 282 atoms): 66 to 68 s each on one H200.", "r²SCAN displacements of hydrogen in our DFT code, 3 runs (284 atoms): 223 to 661 s each on 16 vCPUs (AMD EPYC, Intel Xeon, Intel Xeon 6975P-C)."]}